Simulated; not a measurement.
{"formula": "SrGe2F6", "space_group": "C2/m", "property": "orbital make-up of the electronic states", "method": {"name": "r²SCAN+rVV10, with Löwdin's projections of the states", "program": "our DFT code", "known_error": "In our tests on 61 crystals, our DFT code and VASP agreed within 0.05 eV on a centre and 1 point on a share nine times in ten, but another choice of orbitals often changes a share by 10 to 60% of itself, and typically moves a centre by 0.1 eV, or by 0.3 for an early metal's d and 0.7 for a metal's p."}, "notes": ["Our DFT code projects the states on free atoms' orbitals, made orthogonal by Löwdin's method, and our own script averages over energy, so counts and shares are approximate.", "A shell's centre is the mean energy of the middle 80% of its filled states, over all its element's atoms, and its marks are the means around their 10% and 90% points. Its count includes its share of the bonds, so a formally empty shell has one too.", "What a shell has below the lowest energy that is counted, as in the 2s bands of N, O and F, is left out, so its count can be short.", "Energies are from the valence-band top, and states are counted down to −12 eV, or −17 for Ge 4s. A shell may have gaps between its marks, so its centre is a mean and needn't be a level. Weight in a distant band can pull a mark far out, and the centre too.", "The shares of the highest filled and the lowest empty state are means over any states that are degenerate with them. Those within 0.3 eV can differ, since a flatter band nearby can outweigh that state.", "The rest of the states lies in shells that aren't named, such as most elements' outer s, or in no orbital, as between the atoms. Most metals' empty p shells aren't projected on, so their neighbours' counts and shares take in part of that weight.", "The empty d shell of Sr is projected on for the shares, and not for the counts.", "The d shell of Sr is wide enough to take in part of the neighbours' states, so its weight in the filled states can be too high.", "The remaining notes are on the crystal's structure and ground state.", "The gap of a halide in r²SCAN+rVV10 is typically 25 to 35% too narrow, by our tests."], "caution": "The crystal's structure or ground state is in some doubt; see the notes after the results.", "structure": {"cell": {"a": 9.861, "b": 6.725, "c": 4.412, "beta": 79.77}, "sites": [["Sr", "2a", 0, 0, 0], ["Ge", "4i", 0.3339, 0, 0.4411], ["F", "4i", 0.1417, 0, 0.4185], ["F", "8j", 0.1388, 0.3026, 0.8517]], "relaxed_in": "r²SCAN+rVV10", "starting_structure": "a calculated one from the Alexandria database"}, "values": {"filled_shells": {"Ge 4s": {"electrons_per_atom": 1.6, "centre_eV": -3.98, "lower_mark_eV": -8.1, "upper_mark_eV": -0.2}, "Ge 4p": {"electrons_per_atom": 1.0, "centre_eV": -3.54, "lower_mark_eV": -5.5, "upper_mark_eV": -0.4}, "F 2p": {"electrons_per_atom": 5.6, "centre_eV": -4.19, "lower_mark_eV": -6.2, "upper_mark_eV": -2.9}}, "shares_within_0.3_eV_of_the_valence_band_top_percent": {"Ge 4s": 47, "F 2p": 32, "Ge 4p": 17, "Sr 4d": 2, "the rest": 2}, "shares_within_0.3_eV_of_the_conduction_band_bottom_percent": {"Ge 4p": 67, "F 2p": 11, "Sr 4d": 2, "Ge 4s": 2, "the rest": 19}, "shares_of_the_highest_filled_state_percent": {"Ge 4s": 48, "F 2p": 30, "Ge 4p": 19, "Sr 4d": 2, "the rest": 1}, "shares_of_the_lowest_empty_state_percent": {"Ge 4p": 65, "F 2p": 11, "Sr 4d": 2, "Ge 4s": 1, "the rest": 22}}, "ground_state": {"method": "r²SCAN+rVV10", "program": "our DFT code", "energy_above_hull_meV_per_atom": 96, "magnetic_order": "none"}, "notes_on_the_results": {"notes": ["The remaining notes are on the crystal's structure and ground state.", "The crystal's relaxation moved far from the starting structure.", "The crystal's strongest bonds, judged by their lengths, formed layers before its relaxation, and now form a three-dimensional network."]}, "run_times": {"this_property": ["Our DFT code, r²SCAN+rVV10 single point with density of states, 2 runs (9 atoms, 150 k-points, 1,300-point k-mesh for the density of states): 27 to 29 s each on 16 vCPUs (AMD EPYC).", "Of these, the runs added for the analysis of the shells (methods run: r²SCAN+rVV10) used 7.2 vCPU-minutes.", "Of these, the runs added for the analysis of the band edges (methods run: r²SCAN+rVV10) used 7.7 vCPU-minutes.", "A calculation may also rest on runs that weren't added for it."]}}